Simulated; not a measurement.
{"formula": "AgScS2", "space_group": "C2/m", "property": "elastic stiffness", "method": {"name": "r²SCAN, from the stresses under strains of about 1% with the atoms relaxed, at 0 K", "program": "dft", "known_error": "In our tests of r²SCAN on semiconductors and insulators without moments, the bulk modulus was typically 6% from the measured one (167 crystals), and the shear modulus 4%, mostly too high (57)."}, "notes": ["The constants are the independent ones, in Voigt's notation, with x along a and y in the plane of a and b.", "The first three moduli are a polycrystal's, as Hill's means of Reuss's and Voigt's bounds, and they give the sound speeds and the Debye temperature. The hydrostatic bulk modulus is a single crystal's, in the limit of zero pressure. The minimum conductivity is Cahill's estimate of what vibrations alone would carry in the same solid fully disordered, at high temperature, and isn't the crystal's.", "An elastically stable crystal can still have unstable vibrations.", "The remaining notes are on the crystal's structure and ground state.", "r²SCAN puts Cu's and Ag's filled d levels too high, so such a compound's gap is typically 0.6 to 1.1 eV too narrow, and can close."], "caution": "Some of these results are doubtful; see the notes after them.", "values": {"bulk_modulus_GPa": 62.0, "shear_modulus_GPa": 18.4, "young_modulus_GPa": 50.2, "poisson_ratio": 0.37, "elastically_stable": true, "elastic_constants_GPa": {"C11": 136, "C12": 54.4, "C13": 50.9, "C22": 119, "C23": 44.5, "C33": 102, "C44": 34.0, "C55": 14.2, "C66": 9.7, "C15": 31.2, "C25": 14.7, "C35": -0.7, "C46": 0.6}, "density_g_per_cm3": 4.26, "hydrostatic_bulk_modulus_GPa": 51.0, "bulk_modulus_bounds_GPa": [51.0, 73.0], "shear_modulus_bounds_GPa": [11.4, 25.4], "universal_anisotropy_index": 6.6, "bulk_over_shear_modulus": 3.37, "young_moduli_along_x_y_z_GPa": [40.1, 83.9, 53.2], "linear_compressibilities_along_x_y_z_per_TPa": [12.3, 6.81, 0.45], "longitudinal_sound_speed_km_per_s": 4.5, "transverse_sound_speed_km_per_s": 2.08, "mean_sound_speed_km_per_s": 2.34, "debye_temperature_K": 252, "minimum_lattice_thermal_conductivity_W_per_m_K": 0.63}, "structure": {"cell": {"a": 14.095, "b": 3.744, "c": 6.524, "beta": 101.1}, "sites": [["Ag", "4i", 0.0263, 0, 0.2338], ["Sc", "4i", 0.2538, 0, 0.2495], ["S", "4i", 0.1476, 0, 0.8785], ["S", "4i", 0.3521, 0, 0.6253]], "relaxed_in": "r²SCAN", "starting_structure": "a calculated one from the Alexandria database"}, "ground_state": {"method": "r²SCAN", "program": "dft", "energy_above_hull_meV_per_atom": 0, "magnetic_order": "none"}, "notes_on_the_results": {"notes": ["The crystal is so anisotropic that its polycrystal's moduli are only a rough guide."]}, "run_times": {"this_property": ["r²SCAN relaxation in a fixed cell for the elastic constants, 9 runs (8 atoms, 120 k-points): from 6 s (2 steps) to 13 s (5 steps) on 16 vCPUs (AMD EPYC), summing to 88 s."]}}